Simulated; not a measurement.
{"step": "AlCl3* → AlCl2* + Cl*", "covered_by": "Me-amd*, 4 in the cell, or 2.5 a nm²", "abbreviations": {"Me-amd": "N,N'-dimethylacetamidinate, C4H9N2"}, "face": "RuAl(100)", "about": "Part of a network of reactions for the thermal atomic layer deposition of RuAl on itself. The slab was cut from the crystal at rev-vdW-DF2's lattice (a = 2.993 Å), and is 8.8 Å thick, with its lowest 57% of atoms held and Al outermost. In rev-vdW-DF2 it had the lowest surface energy of 8 endings of 5 low-index faces that aren't polar, each in its smallest cell, at chemical potentials midway between those of the film's equilibria with its two neighbouring solids. In rev-vdW-DF2's tests of this slab with Cl, CO and an adatom, a finer k-mesh than the energies' moved an energy of adsorption by up to 0.02 eV (0.9%), a wider cell (where the site was the same) by 0.02 eV (0.9%), and more held layers by 0.02 eV (1.2%), where the percentages are of those energies' mean size.", "method": "Plane-wave PAW DFT in our DFT code. rev-vdW-DF2 made the structures and vibrations, from starts that learned potentials proposed, and r²SCAN+rVV10, optB88-vdW and RPBE are single points on those structures. optB88-vdW is close kin to rev-vdW-DF2, so their agreement shows little. RPBE has no dispersion, so it binds large fragments too weakly, to the slab and to each other. A star marks what is adsorbed. Energies are electronic, with no zero-point energy unless they say so. PET-MAD ran with D3 dispersion. The slab is Al72Ru54, with its lowest 72 atoms held, in a cell of 1.61 nm² by 27.5 Å, with a dipole correction. Its k-mesh is 2×2 shifted for structures and 3×3 for energies, which are extrapolated from a Gaussian smearing of 0.2 eV. Each energy had a search for lower electronic states. rev-vdW-DF2's also tested for a magnet, and the other methods have spin only where it found one. In a bond or a structure the slab's atoms are marked (s) and the layer's (l), and z is from the slab's highest atom under the layer alone. Atoms count as bonded within 1.22 times the sum of their covalent radii plus 0.1 Å, and hollows of different stacking aren't told apart. Wavenumbers are with the slab held still, so by the reduced mass the stretch of a bond to one of its atoms is too low, by up to about half where that atom is much the lighter. The layer is held still too, so the stretch of a heavy atom's bond to one of its light atoms can be several times too low. The layer's copies are spectators, and whatever the equation names is added to them. Every structure has that same count, which stay whole on the slab but are arranged anew, and its energy is taken against the layer alone, as its own search arranged it, which needn't be the lowest way. What is added can squeeze the spectators into the rest of a small cell, which can cost more than on a wide face at this coverage. Only a metal atom that is added, bare or in a complex, may bond to spectators, and not if one of its ligands is their like. Any other bond to one counts as another species, and so as another step. Whether such a layer would form, or last at a process's temperature, isn't tested here. Each reactant and product is at its lowest found, in a cell of its own with the whole layer. But AlCl3* was sought by landing the free molecule, so a lower form may lie behind a barrier. A path may pass through such a form, and the values still count from the given one.", "the_layer_alone_in_rev-vdW-DF2": {"copies_by_their_bonds": {"N to 1 Al (×2)": 4}}, "search": "The learned potential PET-MAD began 18 scans and 40 guesses with the bonds half made, tried tops in 64 further arrangements of the spectators, and refined the lowest. DFT tried 3 of its lowest paths, and a lower one may exist. Moves between sites, of the spectators too, are taken to be faster than the step.", "known_errors": ["Against 15 barriers of small molecules on Ru, Rh, Ir and NiAl, derived from measurements (three are those of functionals that match molecular beams, one of them RPBE), the mean absolute error was 0.41 eV (46% of the mean size) in rev-vdW-DF2, 0.50 (55%) in r²SCAN+rVV10, 0.35 (39%) in optB88-vdW and 0.16 (18%) in RPBE. On average rev-vdW-DF2 put the 7 from the gas 0.56 eV (77%) too low, the 5 splittings on the surface 0.29 eV (31%) too low and the 3 recombinations 0.28 eV (22%) too high. In rev-vdW-DF2, 29 differences between them of over 0.2 eV (0.87 on average) were 58% off, and 86% had the right sign. So rev-vdW-DF2 missed our pass mark (0.2 eV and 25%, with differences under 50% off and 85% right in sign). RPBE met it. Trends between faces are barely tested. No measured case had a halogen, a precursor or a large ligand, or was on Mo or a silicide.", "In all 26 whole reactions that were checked against tabulated enthalpies (of metal halides, carbonyls and RuO₄), all four methods put the way from the gaseous precursor to the film too far uphill, by a mean 1.6 to 1.9 eV a molecule (47% to 57% of the mean size). Their spread doesn't show this error, and how it's shared among the steps is unknown.", "That check is of clean faces. Among spectators only two values were checked, water's binding among O on Ru and CO's barrier to burning among O on Rh (with 0.44 of a layer, against the measured 0.5), and the mean absolute error was 0.18 eV (20% of the mean size) in rev-vdW-DF2, 0.33 (37%) in r²SCAN+rVV10, 0.18 (21%) in optB88-vdW and 0.27 (30%) in RPBE. These are too few for a pass.", "A lower arrangement may exist. A fragment that is no step's reactant has seldom had such a start.", "Of 161 random states and tops on covered faces, a search twice as long from another seed found one lower by over 0.1 eV for 29 (18%), by 1.12 eV at most, and only a higher one for 25. It found one for 1 of the 2 that had none.", "In 14 random cases with no spin in the narrower cells, VASP's r²SCAN+rVV10 gave the saddles' heights over their two ends within 0.008 eV of this program's on average (1.0% of their mean size), and 0.04 eV at worst."], "outcome": "The top is a saddle that was converged on DFT's forces, with a negative curvature along its mode. DFT relaxations from its two sides gave the structures before and after it. Those could stop at 0.05 eV/Å, so either may be a shelf and no true minimum.", "top_above_the_reactants_eV": {"covered": {"rev-vdW-DF2": 0.49, "r²SCAN+rVV10": 0.59, "optB88-vdW": 0.5, "RPBE": 0.59, "range": "0.10 eV, 18% of their mean size (0.10 eV without RPBE)"}, "clean": {"rev-vdW-DF2": 0.57, "r²SCAN+rVV10": 0.69, "optB88-vdW": 0.54, "RPBE": 0.51}}, "top_above_the_free_molecule_eV": {"covered": {"rev-vdW-DF2": -1.89, "r²SCAN+rVV10": -2.0, "optB88-vdW": -2.02, "RPBE": 0.12, "range": "2.14 eV, 142% of their mean size (0.13 eV without RPBE)", "signs": "differ, but only by RPBE's"}, "clean": {"rev-vdW-DF2": -1.98, "r²SCAN+rVV10": -1.97, "optB88-vdW": -2.03, "RPBE": -1.16}}, "rise_of_the_top_from_the_clean_face_eV": {"rev-vdW-DF2": 0.08, "r²SCAN+rVV10": -0.03, "optB88-vdW": 0.01, "RPBE": 1.28, "range": "1.31 eV, 374% of their mean size (0.11 eV without RPBE)", "signs": "too near zero to tell"}, "entrance": "PET-MAD pressed the molecule through the layer onto the slab and lifted it off in several ways, and DFT relaxed only the highest point of the lowest one or two, with the height of its centre held and springs that keep its bonds from stretching far, which can raise it. A point whose layer then moved by over 0.8 Å is passed over, so the easiest way in may be lower. It lay 4.6 Å from the slab, and at -0.52 eV against the free molecule in rev-vdW-DF2. So no clear barrier over the gas was seen, but the potential may hide one further in. The layer moved by up to 0.7 Å in that relaxation, so a point further in may lie higher.", "rates": {"about": "By transition-state theory, at kT/h over the highest in free energy of the top and the two sides, with no tunnelling, diffusion or count of equivalent paths. Where two fragments meet, a constant is per site, and is to be multiplied by both coverages. The adsorbate's atoms vibrate harmonically on a rigid slab, with imaginary modes and those under 50 cm⁻¹ raised to that, which understates the entropy of what is loosely bound. They leave out the layer's own vibrations and the entropy of its arrangements. The products apart have no energy here, so no rise to them is counted.", "°C": [200, 300, 400], "forward": {"rev-vdW-DF2_zero_point_change_to_the_top_eV": -0.01, "rev-vdW-DF2_prefactor_over_the_top_at_300_°C_per_s": "2.6e+12", "log10_rate_constant_per_s": {"rev-vdW-DF2": [7.3, 8.2, 8.8], "r²SCAN+rVV10": [6.2, 7.3, 8.1], "optB88-vdW": [7.2, 8.1, 8.8], "RPBE": [6.3, 7.4, 8.1], "range": [1.1, 0.9, 0.7], "range_without_RPBE": [1.1, 0.9, 0.7]}}, "from_the_gas": {"about": "Of an ideal gas that is trapped at every collision, and then either leaves or takes this step, on 15 sites a nm². It assumes a free way to where the path begins, which may be a ready hole in the layer, so the real chance may be orders of magnitude lower.", "collisions_per_site_and_s_at_10_Pa": [7000.0, 6400.0, 5900.0], "log10_chance_per_collision_if_the_way_in_is_free": {"rev-vdW-DF2": [0.0, 0.0, 0.0], "r²SCAN+rVV10": [0.0, 0.0, 0.0], "optB88-vdW": [0.0, 0.0, 0.0], "RPBE": [-7.0, -6.6, -6.3], "range": [7.0, 6.6, 6.3], "range_without_RPBE": [0.0, 0.0, 0.0]}}}, "in_rev-vdW-DF2": {"apart": {"AlCl3*": "Al to 4 Al and 1 Ru; Cl to 1 Al (×2)"}, "along_the_path": {"before": {"eV_against_the_top_on_the_structures_mesh": -0.23, "parting_Al1–Cl4_Å": 2.36, "bonded": "Al to 4 Al and 1 Ru; Cl to 1 Al (×2)"}, "top": {"eV_against_the_top_on_the_structures_mesh": 0.0, "parting_Al1–Cl4_Å": 3.19, "bonded": "Al to 4 Al and 1 Ru; Cl to 1 Al (×2); Al to a spectator's N"}, "after": {"eV_against_the_top_on_the_structures_mesh": -0.09, "parting_Al1–Cl4_Å": 4.0, "bonded": "Al to 4 Al and 1 Ru; Cl to 1 Al; Cl to 2 Al; Al to a spectator's N"}}, "at_the_top": {"bonds_to_the_slab_Å": {"Al1–Ru(s)": [2.52], "Al1–Al(s)": [2.67, 2.87, 2.96, 3.11], "Cl2–Al(s)": [2.52], "Cl4–Al(s)": [2.28]}, "own_bonds_Å": {"Al1–Cl2": 2.29, "Al1–Cl3": 2.2}, "bader_charge_e": -0.54, "bader_charges_e": {"Al1": 1.98, "Cl2": -0.87, "Cl3": -0.81, "Cl4": -0.84}, "work_function_eV": {"the_layer_alone": 2.05, "with_it": 2.73}, "wavenumbers_cm-1": "28 82 110 126 146 167 173 196 213 238 362 435", "to_the_nearest_spectators_Å": ["Al1–N(l) 2.26", "Cl2–H(l) 2.47", "Cl3–C(l) 3.27"], "structure_Å": "Al1 0.00 0.00 1.71; Cl2 0.12 -2.14 2.50; Cl3 0.17 1.10 3.61; Cl4 3.10 0.49 2.27; Ru(s) 0.34 0.02 -0.79; Al(s) 2.65 0.05 0.08; Al(s) -2.01 0.01 -0.05; Al(s) 0.39 -2.27 0.00; Al(s) 0.39 2.30 -0.12; N(l) -2.25 0.03 1.93; H(l) 0.91 -4.43 3.02; C(l) 1.79 3.80 2.76"}}, "notes": ["Some of the clean face's values are from a cell of another width.", "The clean face's top is no saddle."], "doubts": ["Some of these results are doubtful; see the notes after them."], "notes_on_the_results": {"doubts": ["On a rigid slab the saddle has no imaginary mode, so its lowest one is left out of the rates."]}, "run_times": ["a search for a fragment's layers with the learned potential PET-MAD (246 atoms): 6,100 s on 16 vCPUs (AMD EPYC).", "anneals by molecular dynamics, and relaxations with a learned potential, and not DFT (186 atoms): 142 s on one shared H100.", "relaxations with a learned potential, and not DFT (186 atoms): 2 s on one shared H100.", "rev-vdW-DF2 relaxation of a slab in our DFT code, 5 runs (186 atoms): 394 to 580 s each on 16 vCPUs (AMD EPYC).", "rev-vdW-DF2 single point on a slab in our DFT code, with a search for lower electronic states, 4 runs (186 to 190 atoms): 67 to 484 s each on 16 vCPUs (AMD EPYC, Intel Xeon).", "a search for a fragment's poses with the learned potential PET-MAD (130 atoms): 693 s on 16 vCPUs (AMD EPYC).", "a search for a step's saddles with the learned potential PET-MAD, 2 runs (130 to 190 atoms): 1,256 to 4,276 s each on 16 vCPUs (AMD EPYC, Intel Xeon).", "a search for a fragment's poses among spectators with the learned potential PET-MAD (190 atoms): 3,102 s on 16 vCPUs (Intel Xeon).", "rev-vdW-DF2 search for a saddle and its ends in our DFT code, with the learned potential PET-MAD choosing the steps (190 atoms): 2,041 s on 16 vCPUs (Intel Xeon).", "r²SCAN+rVV10 single point on a slab in our DFT code, with a search for lower electronic states, 2 runs (186 to 190 atoms): 220 to 831 s each on 16 vCPUs (AMD EPYC, Intel Xeon).", "optB88-vdW single point on a slab in our DFT code, with a search for lower electronic states, 2 runs (186 to 190 atoms): 79 to 398 s each on 16 vCPUs (AMD EPYC, Intel Xeon).", "RPBE single point on a slab in our DFT code, with a search for lower electronic states, 2 runs (186 to 190 atoms): 74 to 143 s each on 16 vCPUs (AMD EPYC, Intel Xeon).", "rev-vdW-DF2 force constants of an adsorbate by finite differences in our DFT code (190 atoms): 963 s on 16 vCPUs (Intel Xeon)."]}